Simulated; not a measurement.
{"formula": "AuH3SI3", "space_group": "Pc", "property": "relaxed structure and formation energy", "method": {"name": "r²SCAN+rVV10", "program": "our DFT code", "known_error": "On layered crystals in our tests, it missed measured formation enthalpies by 0.08 eV per atom and volumes by 1.9% on average. Its competing phases and elements may have used any of our builds. Put on one zero, their energies agreed within 0.13 meV per atom in nine of ten, but about one magnetic run in fifty ended in another state."}, "notes": ["The values with spin–orbit coupling rest on a further run, with no atom moved. All the others leave it out. In our tests on six compounds, our DFT code and VASP differed by 0.01 eV per atom on average in the coupling's effect on the formation energy.", "The hull is built from a list of measured and predicted phases of these elements, in the same method. Most of those were relaxed by a learned potential and then loosely by DFT, which in a few left the potential's cell as it was.", "In our tests the cohesive energies of 22 transition metals missed by 0.4 eV per atom on average, and a compound carries its elements' errors in proportion.", "The states at the Fermi level are averaged over about 0.1 eV.", "The formation energy leaves out zero-point energy, which matters with so much hydrogen.", "A label such as H1 counts that element's sites, in the structure's order.", "Our list of phases has no other structure of this formula, so none was compared."], "structure": {"cell": {"a": 5.662, "b": 8.122, "c": 8.592, "beta": 92.67}, "sites": [["Au", "2a", 0, 0.249, 0], ["H", "2a", 0.3083, 0.161, 0.4216], ["H", "2a", 0.3153, 0.3541, 0.5722], ["H", "2a", 0.5369, 0.1614, 0.608], ["S", "2a", 0.4817, 0.2656, 0.488], ["I", "2a", 0.0136, 0.4978, 0.1993], ["I", "2a", 0.4996, 0.2434, 0.997], ["I", "2a", 0.9821, 0.0003, 0.3018]], "relaxed_in": "r²SCAN+rVV10", "before_relaxation": {"source": "a calculated one from the Alexandria database", "space_group": "P1", "cell": {"a": 5.776, "b": 8.275, "c": 9.932, "alpha": 90.12, "beta": 106.44, "gamma": 90.02}, "sites": [["Au", "1a", 0, 0, 0], ["Au", "1a", 0.03, 0.5044, 0.4984], ["H", "1a", 0.2898, 0.4054, 0.9408], ["H", "1a", 0.3133, 0.0969, 0.4395], ["H", "1a", 0.3423, 0.6024, 0.0706], ["H", "1a", 0.369, 0.9003, 0.5691], ["H", "1a", 0.5839, 0.4136, 0.1108], ["H", "1a", 0.6125, 0.0882, 0.6081], ["S", "1a", 0.4806, 0.5118, 0.9983], ["S", "1a", 0.5042, 0.9899, 0.495], ["I", "1a", 0.0844, 0.75, 0.1741], ["I", "1a", 0.1154, 0.7514, 0.6763], ["I", "1a", 0.5008, 0.0075, 0.0027], ["I", "1a", 0.5263, 0.4987, 0.491], ["I", "1a", 0.9102, 0.2486, 0.8242], ["I", "1a", 0.9403, 0.2541, 0.3236]]}}, "values": {"formation_energy_eV_per_atom": -0.108, "energy_above_hull_meV_per_atom": 0, "cohesive_energy_eV_per_atom": 2.39, "band_gap_eV": 0.0, "states_at_fermi_level_per_eV_per_atom": 0.07, "unenhanced_sommerfeld_coefficient_mJ_per_K2_per_mol_of_atoms": 0.16, "density_g_per_cm3": 5.16, "volume_Å3_per_atom": 24.67, "magnetic_order": "none", "formation_energy_with_spin_orbit_eV_per_atom": -0.098, "band_gap_with_spin_orbit_eV": 0.0, "states_at_fermi_level_with_spin_orbit_per_eV_per_atom": 0.07, "dimensions_of_bonding": 2, "is_polar": true, "nearest_neighbours_Å": {"H–S": 1.36, "H–I": 2.39, "Au–I": 2.64}, "neighbours": {"Au": "6 I (4 at 2.64 to 2.83 and 2 at 3.29 to 3.31 Å)", "H1 and H2": "1 S at 1.40 to 1.41 Å, facing 1 I at 2.39 to 2.45 Å (S–H···I 175 to 176°)", "H3": "1 S at 1.36 Å, facing 1 I at 3.23 Å (S–H···I 142°, beyond van der Waals contact)", "S": "3 H (1 at 1.36, 1 at 1.40 and 1 at 1.41 Å)", "I1 and I3": "1 H at 2.39 to 2.45 Å (bonded to another atom) and 2 Au (1 at 2.64 to 2.65 and 1 at 3.29 to 3.31 Å) (Au–I–Au 167 to 168°)", "I2": "2 Au at 2.83 Å (178° apart)"}, "lowest_mixture_of_other_formulas": [{"formula": "H3SI", "space_group": "R3m", "share_of_atoms": 0.625, "formation_energy_eV_per_atom": -0.145, "structure_is_from": "OQMD"}, {"formula": "AuI3", "space_group": "P2_1/c", "share_of_atoms": 0.333, "formation_energy_eV_per_atom": -0.049, "structure_is_by_analogy": true}, {"formula": "Au", "share_of_atoms": 0.042}], "energy_above_that_mixture_meV_per_atom": -1}, "notes_on_the_results": {"notes": ["DFT reaches this structure both by itself and after a learned potential has taken the relaxation's first steps. No distortion of lower symmetry was looked for, except any that an order of spins or orbitals brings, so the crystal may be unstable against one.", "The crystal's relaxation began in space group P1 with 16 atoms in the primitive cell, and ended within 0.03 Å of the higher symmetry of space group Pc.", "Through its 6 I, Au shares corners with 6 Au (Au–I–Au 167 to 178°). That count leaves out S.", "The strongest bonds, judged by their lengths, form layers and separate H₃S groups, and the shortest contact between those is H–I at 2.39 Å. Between atoms other than H it is Au–I at 3.31 Å.", "The formation energy is relative to fcc Au, H₂ molecules, orthorhombic S₈ and solid I₂.", "No lower state came from starting with parallel or opposed spins."]}, "run_times": {"relaxation_and_ground_state": ["The learned potential PET-MAD, first guess at the structure, which DFT may not use (16 atoms): 14 s on 4 vCPUs (AMD EPYC).", "Our DFT code, r²SCAN+rVV10 single point, 11 runs: from 5 s (16 atoms, 48 k-points, light settings) to 61 s (32 atoms, 32 k-points, spin-polarised, light settings) on 16 vCPUs, summing to 5.5 min.", "Our DFT code, r²SCAN+rVV10 relaxation, 5 runs (16 atoms): from 25 s (40 k-points, 2 steps) to 2.2 min (112 k-points, 10 steps) on 16 vCPUs, summing to 6.2 min.", "Our DFT code, r²SCAN+rVV10 single point with band energies (16 atoms, 112 k-points, bands at 260 k-points): 1.7 min on 16 vCPUs (Intel Xeon).", "Our DFT code, r²SCAN+rVV10 single point with density of states (16 atoms, 54 k-points, 432-point k-mesh for the density of states): 15 s on 16 vCPUs (AMD EPYC).", "Our DFT code, r²SCAN+rVV10+SOC single point with density of states (16 atoms, 54 k-points, 432-point k-mesh for the density of states): 91 s on 16 vCPUs (AMD EPYC).", "Together these used 4.0 vCPU-hours."]}}